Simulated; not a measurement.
{"molecule": "WOCl2", "what": "The cross section and rate for the ionisation of dichlorooxotungsten by electrons, with its polarisability, in the gas", "formula": "Cl2OW", "about": "Each species is calculated as one molecule in vacuum, in its lowest form found. Molecules are chosen to fill series, and some have never been made.", "series": ["The ions of MOCl2, in the gas", "The ions of W(O)X2, in the gas", "The ions of WOₙCl2, in the gas", "The ions of WOClₙ, in the gas"], "method": {"structure": "The lowest form found of the neutral, a triplet, from starts that the learned potential OrbMol-v2 proposed. It was relaxed in ωB97X-D3(BJ), in PySCF.", "cross_section": "The binary-encounter-Bethe (BEB) model of Kim and Rudd (Phys. Rev. A 50, 3954), a formula with no fitted constant, on the binding and kinetic energies of Hartree–Fock orbitals from PySCF 2.15.1. Those are in def2-TZVP. The level with the largest share (92%) of the orbital that ωB97X-D3(BJ)'s ion lacks is moved to ωB97M-V's vertical ionisation energy, as is any that lies above that, and the others keep Hartree–Fock's energies, which are often too deep. The rates depend strongly on those levels, so they're rougher than the peak. It's the total over all the ions that a collision gives, but leaves out excitation followed by autoionisation. Orbitals of like energies are listed together. Atoms beyond Ne have that basis uncontracted, and SBKJC core potentials, after Huo and Kim (Chem. Phys. Lett. 319, 576). Ionisation from those cores is left out.", "on_G₀W₀'s_levels": "The same sum, on ωB97X-D3(BJ)'s orbitals in that basis, with their binding energies from PySCF's G₀W₀ (density-fitted, by analytic continuation), and with no level moved. Each estimates a band of the photoelectron spectrum, without spin–orbit coupling, though beyond about 20 eV a real band often breaks up into satellites. Levels that DFT puts deeper than 40 eV only keep DFT's energies, and are marked so. A level's make-up is Löwdin's, in the free atoms' orbitals. Each spin has levels of its own, which only roughly stand for the ion's multiplets.", "dipole_and_polarisability": "ωB97M-V without its VV10 term, in PySCF, with all electrons in x2c-TZVPPall and diffuse functions. The polarisability is the electronic part alone, from the dipole in small static fields."}, "checks_against_measurements": ["On 1 measured peak cross section of a transition metal's compound, BEB on Hartree–Fock's levels is off by 0.30 Å² (2.0%), but that is too few to judge. BEB on G₀W₀'s levels is off by 9.7%.", "The rates, and the cross sections away from the peak, aren't checked.", "On 23 measured first photoelectron bands of transition metals' compounds (mostly closed shells), G₀W₀ is off by a mean of 0.25 eV (2.6%) and at most 0.7 eV, which passes the limit of 5% that was set beforehand. Their deeper levels aren't checked.", "On 16 measured polarisabilities (of hydrides, halides, three metallocenes and OsO4), ωB97M-V is off by a mean of 0.31 Å³ (3.6%), which passes the limit of 6% that was set beforehand, as do its trends. It had no case like this one, so this counts as unchecked."], "doubts": ["Some of these results are doubtful; see the notes after them."], "vertical_ionisation_energy_eV": {"ωB97M-V": 9.09, "PBE0-D3(BJ)": 9.02, "r²SCAN-D4": 8.81, "B2GP-PLYP-D3(BJ)": 8.82, "CCSD(T)": 8.91}, "Hartree–Fock_orbitals_[binding_eV,kinetic_eV,electrons]": [[10.7, 41.8, 1, "moved to the ionisation energy"], [11.7, 38.0, 1], [12.9, 29.5, 1], [13.2, 23.7, 2], [13.4, 22.5, 1], [13.4, 30.4, 1], [13.5, 26.6, 2], [13.6, 34.0, 1], [14.2, 33.8, 1], [14.5, 38.8, 1], [15.0, 30.1, 1], [15.4, 26.4, 2], [16.1, 39.1, 1], [16.3, 58.5, 2], [16.4, 49.5, 1], [16.7, 62.9, 1], [29.8, 15.9, 4], [33.8, 80.1, 1], [35.5, 83.9, 1], [53.9, 50.8, 2], [56.4, 49.2, 1], [58.2, 49.2, 3], [95.4, 36.9, 1], [97.7, 36.3, 1], [561.0, 794.6, 2]], "BEB_cross_section_Å²": {"10 eV": 0.063, "12 eV": 0.218, "15 eV": 1.04, "20 eV": 3.69, "30 eV": 7.32, "50 eV": 10.4, "70 eV": 11.1, "100 eV": 10.9, "200 eV": 8.82, "500 eV": 5.25, "1000 eV": 3.2}, "its_peak": {"eV": 78, "Å²": 11.1}, "BEB_rate_coefficient_for_Maxwellian_electrons_m³_per_s": {"kT = 2 eV": {"value": 1.8e-16, "with_the_methods'_highest_and_lowest_ionisation_energies": [1.8e-16, 2e-16]}, "kT = 3 eV": {"value": 1.7e-15, "with_the_methods'_highest_and_lowest_ionisation_energies": [1.7e-15, 1.8e-15]}, "kT = 5 eV": {"value": 1.3e-14, "with_the_methods'_highest_and_lowest_ionisation_energies": [1.3e-14, 1.3e-14]}, "kT = 10 eV": {"value": 7.2e-14, "with_the_methods'_highest_and_lowest_ionisation_energies": [7.2e-14, 7.3e-14]}}, "on_G₀W₀'s_levels": {"G₀W₀_levels_[binding_eV,kinetic_eV,electrons,make-up]": [[8.9, 44.0, 1, "63% W 5d, 35% Cl 3p"], [10.0, 36.8, 1, "68% W 5d, 24% W 6s"], [12.3, 29.4, 2, "86% Cl 3p"], [12.5, 23.6, 2, "89% Cl 3p"], [12.6, 31.0, 2, "81% Cl 3p"], [12.7, 25.5, 1, "90% Cl 3p"], [12.9, 35.9, 2, "69% Cl 3p, 29% O 2p"], [13.3, 26.7, 1, "64% Cl 3p, 35% W 5d"], [14.0, 52.5, 2, "66% O 2p, 29% W 5d"], [14.3, 26.5, 2, "74% Cl 3p"], [14.6, 57.5, 2, "57% O 2p"], [14.7, 42.0, 2, "38% O 2p, 30% W 5d"], [25.1, 16.2, 4, "90% Cl 3s"], [29.1, 83.1, 2, "80% O 2s"], [49.7, 50.4, 2, "99% W 5p", "DFT's"], [51.5, 49.5, 4, "96% W 5p", "DFT's"], [86.5, 37.2, 2, "98% W 5s", "DFT's"], [524.5, 793.9, 2, "100% O 1s", "DFT's"]], "BEB_cross_section_Å²": {"10 eV": 0.0806, "12 eV": 0.35, "15 eV": 1.77, "20 eV": 4.94, "30 eV": 9.0, "50 eV": 12.2, "70 eV": 12.9, "100 eV": 12.6, "200 eV": 10.0, "500 eV": 5.9, "1000 eV": 3.58}, "its_peak": {"eV": 74, "Å²": 12.9}, "BEB_rate_coefficient_for_Maxwellian_electrons_m³_per_s": {"kT = 2 eV": 2.9e-16, "kT = 3 eV": 2.5e-15, "kT = 5 eV": 1.7e-14, "kT = 10 eV": 9e-14}, "agreement": "Its first level, at 8.88 eV, is 2% below ωB97M-V's vertical ionisation energy without its spin–orbit shift. Its peak is 16% above that on Hartree–Fock's levels, and its rate at kT = 3 eV is 47% above theirs."}, "in_ωB97M-V": {"dipole_moment_D": 0.72, "mean_polarisability_Å³": 10.5}, "atoms_in_ωB97X-D3(BJ)_Å": "W 0.000 0.000 0.000; O 0.378 -1.627 0.094; Cl -2.067 0.617 -0.720; Cl 1.562 1.537 0.607", "notes_on_the_results": {"doubts": ["The singlet of WOCl2 lies too close to its triplet to be sure of its spin."]}, "run_times": ["ωB97X-D3(BJ) relaxations of a neutral species, with its vibrations, and its single points in four functionals and with spin–orbit coupling, and its ions at that structure, its Hartree–Fock orbitals and its dipole in small fields, in PySCF (4 atoms): 910 s on 4 vCPUs (AMD EPYC).", "ωB97X-D3(BJ) single points of a neutral and its cation, with the neutral's Hartree–Fock orbitals and G0W0 levels, in PySCF (4 atoms): 34 s on 4 vCPUs (AMD EPYC)."]}